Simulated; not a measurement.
{"formula": "YCo3O6", "space_group": "C2/m", "property": "point defect", "of": {"defect": "Mg on Y's site"}, "method": {"name": "HSE06 supercell at one k-point, with the atoms held where r²SCAN left them after a search in PBEsol, and corrected for its size", "program": "VASP 6.6.1, with our DFT code for the band gap and the permittivities, and pydefect 0.10.1 for the correction"}, "notes": ["Charges from +1 to −1 were calculated, in a supercell of 80 atoms whose images lie 9.8 Å apart. There, at one mean-value k-point, away from Γ, VASP relaxed eight defect structures with PBEsol, and then, with r²SCAN, the best at each charge that the defect held. A relaxation stops, often at its first step in the second functional, once it is predicted to gain under 4 meV more in the first or 8 meV in the second, and that gain is counted. One that runs out of steps may have up to 50 meV left. The size correction (after Kumagai and Oba) uses a static permittivity of 11.2 to 11.6 by axis.", "Only the nearest neighbours are listed, so longer bonds may be left out. The host's Co may turn high-spin beside a defect, which wasn't sought, so lower states may have been missed.", "HSE06 may make the gap of a non-magnetic compound of Co far too wide, as it does pyrite's by over 1 eV, so levels may lie nearer one edge or both than is given.", "The remaining notes are on the crystal's structure and ground state.", "The gap in r²SCAN is typically 20 to 30% too narrow, by our tests."], "caution": "Some of these results are doubtful; see the notes after them.", "structure": {"cell": {"a": 4.881, "b": 8.448, "c": 5.452, "beta": 107.28}, "sites": [["Y", "2a", 0, 0, 0], ["Co", "2d", 0, 0.5, 0.5], ["Co", "4h", 0, 0.1682, 0.5], ["O", "4i", 0.2277, 0, 0.6907], ["O", "8j", 0.2319, 0.3345, 0.6928]], "relaxed_in": "r²SCAN", "starting_structure": "a guess, made by putting other elements into another crystal's structure, and relaxing or resizing it with learned potentials"}, "values": {"host_band_gap_eV": 4.17, "stable_charges": null, "transition_levels": [{"charges": "0/-1", "above_valence_band_eV": null, "below_conduction_band_eV": null}]}, "ground_state": {"method": "r²SCAN", "program": "our DFT code", "energy_above_hull_meV_per_atom": 5, "magnetic_order": "none"}, "notes_on_the_results": {"notes": ["VASP then ran HSE06 on three of the defect's structures and on the perfect cell, with the atoms held. Those are the states that were stable in r²SCAN or might become so, and the hybrid hasn't tested any other charge. The valence-band top is the perfect cell's highest level, moved by r²SCAN's step from its k-point to the true top, and the gap of 4.2 eV is HSE06's by our DFT code.", "The study in r²SCAN has these doubts. At a charge of 0 no state was found that holds the hole tightly, but it may well trap itself on Co, so that charge's energy and levels aren't settled. The hybrid ran only on its structures, so a level beside a charge of 0 isn't settled here either.", "As the Fermi level rises through the gap, the defect's charge seems to go from 0 to −1. (0/−1) isn't settled, and came out 0.79 eV above the valence-band top and 3.38 eV below the conduction-band bottom. No positive state was found to be stable in the gap (though the crossing (+1/0) lies only 0.30 eV inside the valence band).", "Counting from the valence-band top, the study from r²SCAN's energies, in the same gap, has (0/−1) not settled. Not all of that study's levels are settled.", "At a charge of −1, it has 6 O at 2.21 Å, where Y had 6 O at 2.28 Å. At a charge of 0, with one unpaired electron and 86% of the atoms' spin on one Co, it has 6 O at 2.20 to 2.23 Å, where Y had 6 O at 2.28 Å.", "At a charge of 0, HSE06 leaves a force of 1.2 eV/Å, net of any in the perfect cell, on an atom, so that state might gain up to some tenths of an eV by relaxing. At a charge of 0 the structure wasn't relaxed in the hybrid, and may spread the hole too far in so polar a crystal, so its level may be deeper."], "on_the_method": {"known_error": "Only two deep acceptors' levels were checked, which were 0.06 and 0.13 eV deeper than measured."}}, "run_times": {"this_property": ["Our DFT code, r²SCAN single point (10 atoms, 100 k-points): 6 s on 4 vCPUs (Intel Xeon).", "Our DFT code, HSE06 single point with band energies (10 atoms, 100 k-points, bands at 9 k-points): 79 s on 16 vCPUs (Intel Xeon).", "Our DFT code, r²SCAN single point with band energies (10 atoms, 180 k-points, bands at 4 k-points): 9 s on 4 vCPUs (Intel Xeon).", "Our DFT code, r²SCAN DFPT Γ-point phonons, permittivity and Born charges with their ground state (10 atoms, 180 k-points, further k-points of its own for the field's response): 33 s on 16 vCPUs (Intel Xeon).", "pydefect, finite-size charge corrections, 16 runs: 1 to 3 s each on 4 vCPUs (AMD EPYC), summing to 32 s.", "Its runs, timed or not, include those on the perfect crystal, and the semilocal search for the defect's structures."]}}